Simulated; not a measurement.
{"formula": "Rb2RhF5", "space_group": "P4/mmm", "property": "relaxed structure and formation energy", "method": {"name": "r²SCAN", "program": "dft", "known_error": "On oxides and halides in our tests, it missed measured formation enthalpies by 0.07 eV per atom and volumes by 1% on average. Its competing phases and elements may have used any of our builds. Put on one zero, their energies agreed within 0.13 meV per atom in nine of ten, but about one magnetic run in fifty ended in another state."}, "notes": ["A learned potential took the relaxation's first steps, and DFT finished it. No distortion of lower symmetry was looked for, except any that an order of spins or orbitals brings, so the crystal may be unstable against one.", "The hull is built from a list of measured and predicted phases of these elements, in the same method. Most of those were relaxed by a learned potential and then loosely by DFT, which in a few left the potential's cell as it was.", "In our tests the cohesive energies of 22 transition metals missed by 0.4 eV per atom on average, and a compound carries its elements' errors in proportion.", "A label such as F1 counts that element's sites, in the structure's order.", "The formation energy is relative to bcc Rb, fcc Rh and F₂ molecules."], "caution": "Some of these results are doubtful; see the notes after them.", "structure": {"cell": {"a": 6.195, "c": 3.982}, "sites": [["Rb", "2e", 0, 0.5, 0.5], ["Rh", "1a", 0, 0, 0], ["F", "1b", 0, 0, 0.5], ["F", "4j", 0.2254, 0.2254, 0]], "relaxed_in": "r²SCAN", "before_relaxation": {"source": "a calculated one from the Alexandria database", "space_group": "P4/mmm", "cell": {"a": 6.303, "c": 4.077}, "sites": [["Rb", "2e", 0, 0.5, 0.5], ["Rh", "1a", 0, 0, 0], ["F", "1b", 0, 0, 0.5], ["F", "4j", 0.225, 0.225, 0]]}}, "values": {"formation_energy_eV_per_atom": -2.475, "energy_above_hull_meV_per_atom": 27, "cohesive_energy_eV_per_atom": 3.89, "band_gap_eV": 0.83, "gap_is_direct": false, "least_direct_gap_eV": 0.92, "density_g_per_cm3": 4.01, "volume_Å3_per_atom": 19.1, "magnetic_order": "none", "dimensions_of_bonding": 3, "is_polar": false, "nearest_neighbours_Å": {"Rh–F": 1.97, "Rb–F": 2.97}, "neighbours": {"Rb": "10 F (8 at 2.97 and 2 at 3.10 Å)", "Rh": "6 F (4 at 1.97 and 2 at 1.99 Å) [RhF₆ octahedron]", "F1": "2 Rh at 1.99 Å (180° apart) and 4 Rb at 3.10 Å", "F2": "1 Rh at 1.97 Å and 4 Rb at 2.97 Å"}, "shortest_distances_of_other_pairs_Å": {"Rb–Rh": 3.68, "Rb–Rb": 3.98, "Rh–Rh": 3.98}, "lowest_mixture_of_other_formulas": [{"formula": "Rb3RhF6", "space_group": "P2_1/c", "share_of_atoms": 0.625, "formation_energy_eV_per_atom": -2.605, "structure_is_from": "Alexandria"}, {"formula": "RbRhF4", "space_group": "C2/c", "share_of_atoms": 0.375, "formation_energy_eV_per_atom": -2.271, "structure_is_from": "Alexandria"}], "energy_above_that_mixture_meV_per_atom": 5}, "notes_on_the_results": {"notes": ["Through its 6 F, Rh shares corners with 2 Rh (Rh–F–Rh 180°). That count leaves out Rb.", "The crystal lies 27 meV per atom above another structure of this formula, one built by analogy with a form of Rb₂FeF₅, in space group P2_12_12_1. That structure has a formation energy of −2.502 eV per atom and 16.7 Å³ per atom, and is listed with 32 atoms in its primitive cell. On its own mesh of k-points, that structure's gap is 1.9 eV in r²SCAN.", "The relaxed crystal is itself among the listed phases, one from Alexandria.", "No moments survive from a start with parallel spins.", "The band gap is indirect, from M to Γ. The least direct gap lies at M.", "In our tests on compounds of Rh, Ir, Pd, Pt or Au with oxygen or a halogen, so narrow a gap in r²SCAN was typically 45 to 65% narrower than HSE06's, which may itself be too wide."]}, "run_times": {"relaxation_and_ground_state": ["The learned potential PET-MAD, first guess at the structure, which DFT may not use (8 atoms): 10 s on 4 vCPUs (AMD EPYC).", "r²SCAN single point, 3 runs (8 atoms): from 6 s (384 k-points) to 14 s (72 k-points, spin-polarised) on 4 vCPUs (AMD EPYC), summing to 30 s.", "r²SCAN relaxation (8 atoms, 128 k-points, 5 steps): 6 s on 4 vCPUs (AMD EPYC).", "r²SCAN single point with band energies, 2 runs (8 atoms, 144 k-points): 6 s (bands at 6 k-points) and 9 s (bands at 90 k-points) on 4 vCPUs (AMD EPYC).", "Together these used 4.1 vCPU-minutes."]}}